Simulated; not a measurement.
{"formula": "Mg3CdTe4", "space_group": "P-43m", "property": "a dopant's or impurity's charge states, levels and formation energy", "of": {"defect": "P on Cd's site"}, "series": ["Guests on Cd's site in Mg3CdTe4 (P-43m)", "P on Cd's site in different crystals"], "results": {"r²SCAN+rVV10": {"method": {"name": "r²SCAN+rVV10 supercell at one k-point, searched from several starting structures in PBEsol, corrected for its size, and set against HSE06's band edges, with the energies of the states that are stable or nearly so from a larger supercell of 96 atoms", "program": "VASP 6.6.1 for the supercells and the alignment of the band edges, and our DFT code for the host's permittivities, gap in HSE06 and competing phases, with our own scripts for the search, the relaxations and the size correction", "known_error": "As it's run here, against 16 measured levels of s and p elements on a site (12 in Si or Ge), this method was 0.09 eV off on average, or 7% of the gap (34% at worst), where guessing mid-gap is 31% off. That passed our mark. It gave no value for 2 more. The tests of the method as it's run here weren't blind: the calculation, and our rules for which values count, were refined after results on those cases had been seen, though nothing was fitted to them. Formation energies were checked only for 8 interstitial 3d metals in Si, and were 0.43 eV (16%) from measured ones on average, and mostly too low.", "formation_energies": "They are VASP's, all lowered by 0.01 eV, which is our DFT code's difference from it on single points at a charge of +1, each with its own elements. That is because VASP's PAW files here are lighter."}, "values": {"host_band_gap_in_HSE06_eV": 2.75, "stable_charges": [2, 1, 0, -1, -2, -3], "transition_levels": [{"charges": "+2/+1", "above_valence_band_eV": 0.19, "below_conduction_band_eV": 2.56}, {"charges": "+1/0", "above_valence_band_eV": 1.52, "below_conduction_band_eV": 1.24}, {"charges": "0/-1", "above_valence_band_eV": 1.56, "below_conduction_band_eV": 1.19}, {"charges": "-1/-2", "above_valence_band_eV": 2.12, "below_conduction_band_eV": 0.63}, {"charges": "-2/-3", "above_valence_band_eV": 2.62, "below_conduction_band_eV": 0.14}], "formation_energy_with_fermi_level_at_valence_band_top_eV": {"+3": 0.93, "+2": 0.62, "+1": 0.81, "0": 2.33, "-1": 3.89, "-2": 6.01, "-3": 8.63}, "formation_energy_with_fermi_level_in_mid_gap_eV": 2.19, "growth_for_these_energies": {"favours_the_defect": "most", "chemical_potentials_from_elements_at_0_K_eV": {"P": -0.01, "Cd": -0.94}, "in_equilibrium_with": ["solid MgP₄ from the Materials Project", "solid CdTe from the Materials Project", "solid MgTe₂ from the Materials Project", "solid MgTe from the Materials Project"]}, "unpaired_electrons": {"+2": 1, "+1": 0, "0": 1, "-1": 0, "-2": 1, "-3": 0}, "capture_of_a_carrier": {"charge_before": 0, "captures": "hole", "zero_phonon_line_eV": 1.52, "relaxation_energy_eV": 0.75, "mean_phonon_energy_meV": 23, "huang_rhys_factor": 33.2, "classical_barrier_to_nonradiative_capture_eV": 0.2, "emission_peak_if_radiative_eV": 0.77, "emission_width_at_300_K_eV": 0.48}}, "bader_charges": {"method": "Bader's partition of r²SCAN+rVV10's density in our DFT code, on VASP's structures and spins, in units of e. They are usually much smaller than formal charges.", "by_the_cell's_charge": {"+2": {"guest": 0.02, "atom_that_it_replaces": 0.62, "nearest_neighbours": [{"element": "Te", "count": 4, "mean_charge": -0.86, "in_the_perfect_crystal": -1.36}]}, "+1": {"guest": 0.12, "atom_that_it_replaces": 0.62, "nearest_neighbours": [{"element": "Te", "count": 4, "mean_charge": -1.05, "in_the_perfect_crystal": -1.36}]}, "0": {"guest": 0.01, "atom_that_it_replaces": 0.62, "nearest_neighbours": [{"element": "Te", "count": 4, "mean_charge": -1.2, "in_the_perfect_crystal": -1.36}]}, "−1": {"guest": -1.59, "atom_that_it_replaces": 0.62, "nearest_neighbours": [{"element": "Mg", "count": 3, "mean_charge": 1.61, "in_the_perfect_crystal": 1.6}, {"element": "Te", "count": 1, "mean_charge": 0.08, "in_the_perfect_crystal": -1.36}]}, "−2": {"guest": -1.55, "atom_that_it_replaces": 0.62, "nearest_neighbours": [{"element": "Mg", "count": 3, "mean_charge": 1.61, "in_the_perfect_crystal": 1.6}, {"element": "Te", "count": 1, "mean_charge": -0.28, "in_the_perfect_crystal": -1.36}]}, "−3": {"guest": -1.62, "atom_that_it_replaces": 0.62, "nearest_neighbours": [{"element": "Mg", "count": 3, "mean_charge": 1.61, "in_the_perfect_crystal": 1.6}, {"element": "Te", "count": 1, "mean_charge": -0.76, "in_the_perfect_crystal": -1.36}]}}}, "second_code": {"method": "Our DFT code repeated the stable states in r²SCAN+rVV10 as single points on VASP's structures and spins, with its own PAW files and its own energies of the elements. It then searched each for a lower electronic state, with the spin free and the atoms held. The structures, the band edges, any change in a larger supercell and any hydrogen-like estimate are taken from the first calculation, so those aren't checked.", "levels_above_valence_band": {"(+2/+1)": {"VASP_eV": 0.19, "dft_eV": 0.2, "difference_as_percent_of_the_gap": 0.4}, "(+1/0)": {"VASP_eV": 1.52, "dft_eV": 1.54, "difference_as_percent_of_the_gap": 0.8}, "(0/−1)": {"VASP_eV": 1.56, "dft_eV": 1.55, "difference_as_percent_of_the_gap": -0.3}, "(−1/−2)": {"VASP_eV": 2.12, "dft_eV": 2.14, "difference_as_percent_of_the_gap": 0.6}, "(−2/−3)": {"VASP_eV": 2.62, "dft_eV": 2.61, "difference_as_percent_of_the_gap": -0.2}}, "formation_energy_from_the_elements_in_mid_gap": {"VASP_eV": 3.13, "dft_eV": 3.13, "difference_as_percent": -0.2}, "search_by_charge": {"+2": "It found no state more than 0.05 eV lower.", "+1": "It found no state more than 0.05 eV lower.", "0": "It found no state more than 0.05 eV lower.", "−1": "It found no state more than 0.05 eV lower.", "−2": "It found no state more than 0.05 eV lower.", "−3": "It found no state more than 0.05 eV lower."}}, "g0w0": {"method": "Our DFT code ran G₀W₀ from r²SCAN, without spin–orbit coupling, on the host's own cell, with a k-mesh of 3×3×3, and on the defect's closed shells, with the supercell's 48 sites and one k-point. A closed shell's quasiparticle gives the level with the atoms held, and our own code corrects that for the cell's size, taking its charge as a point. VASP's energy of the relaxation that follows is added where an electron leaves, and subtracted where one arrives. A level that takes several electrons at once is the mean of its steps. These levels weren't converged in the cell's size or checked against measurements, and a d or f level can depend strongly on the functional from which G₀W₀ starts.", "host's_gap_eV": 3.29, "levels": {"(+2/+1)": {"r²SCAN+rVV10's_level_as_percent_of_HSE06's_gap": 7, "G₀W₀'s_level_above_its_valence_band_eV": 0.41, "as_percent_of_its_gap": 13, "steps": [{"from_charge": 1, "to_charge": 2, "G₀W₀'s_level_with_the_atoms_held_eV": 0.19, "r²SCAN+rVV10's_relaxation_energy_eV": 0.24, "change_in_a_larger_supercell_eV": -0.02}]}, "(+1/0)": {"r²SCAN+rVV10's_level_as_percent_of_HSE06's_gap": 55, "G₀W₀'s_level_above_its_valence_band_eV": 1.88, "as_percent_of_its_gap": 57, "steps": [{"from_charge": 1, "to_charge": 0, "G₀W₀'s_level_with_the_atoms_held_eV": 2.65, "r²SCAN+rVV10's_relaxation_energy_eV": 0.75, "change_in_a_larger_supercell_eV": -0.01}]}, "(0/−1)": {"r²SCAN+rVV10's_level_as_percent_of_HSE06's_gap": 57, "G₀W₀'s_level_above_its_valence_band_eV": 1.76, "as_percent_of_its_gap": 53, "steps": [{"from_charge": -1, "to_charge": 0, "G₀W₀'s_level_with_the_atoms_held_eV": 1.36, "r²SCAN+rVV10's_relaxation_energy_eV": 0.34, "change_in_a_larger_supercell_eV": 0.06}]}, "(−2/−3)": {"r²SCAN+rVV10's_level_as_percent_of_HSE06's_gap": 95, "G₀W₀'s_level_above_its_valence_band_eV": 3.01, "as_percent_of_its_gap": 91, "steps": [{"from_charge": -3, "to_charge": -2, "G₀W₀'s_level_with_the_atoms_held_eV": 2.53, "r²SCAN+rVV10's_relaxation_energy_eV": 0.36, "change_in_a_larger_supercell_eV": 0.12}]}}}}, "HSE06": {"method": {"name": "HSE06 supercell at one k-point, with the atoms relaxed from where r²SCAN+rVV10 left them after a search in PBEsol, and from its own state with a further hole, and corrected for its size, with r²SCAN+rVV10's changes of energy in a larger supercell of 96 atoms", "program": "Our DFT code, after the semilocal runs in VASP 6.6.1, with our own scripts for the search, the relaxations and the size correction", "known_error": "As it's run here, against 18 measured levels of s and p elements on a site (13 in Si or Ge), this method was 0.08 eV off on average, or 9% of the gap (36% at worst), and mostly too high, where guessing mid-gap is 32% off. That passed our mark. The tests of the method as it's run here weren't blind: the calculation, and our rules for which values count, were refined after results on those cases had been seen, though nothing was fitted to them."}, "values": {"host_band_gap_eV": 2.75, "stable_charges": [2, 1, 0, -1, -2, -3], "transition_levels": [{"charges": "+2/+1", "above_valence_band_eV": 0.22, "below_conduction_band_eV": 2.53}, {"charges": "+1/0", "above_valence_band_eV": 1.51, "below_conduction_band_eV": 1.24}, {"charges": "0/-1", "above_valence_band_eV": 1.52, "below_conduction_band_eV": 1.24}, {"charges": "-1/-2", "above_valence_band_eV": 2.15, "below_conduction_band_eV": 0.61}, {"charges": "-2/-3", "above_valence_band_eV": 2.55, "below_conduction_band_eV": 0.2}], "capture_of_a_carrier": {"charge_before": 0, "captures": "hole", "zero_phonon_line_eV": 1.51, "relaxation_energy_eV": 0.85, "mean_phonon_energy_meV": 23, "huang_rhys_factor": 36.8, "classical_barrier_to_nonradiative_capture_eV": 0.13, "emission_peak_if_radiative_eV": 0.66, "emission_width_at_300_K_eV": 0.51}}}, "DD-RSH-CAM": {"method": {"name": "DD-RSH-CAM supercell at one k-point, with the atoms relaxed from where r²SCAN+rVV10 left them after a search in PBEsol, and from its own state with a further hole, and corrected for its size, with r²SCAN+rVV10's changes of energy in a larger supercell of 96 atoms", "program": "Our DFT code, after the semilocal runs in VASP 6.6.1, with our own scripts for the search, the relaxations and the size correction", "known_error": "As it's run here, against 16 measured levels of s and p elements on a site (13 in Si or Ge), this method was 0.10 eV off on average, or 10% of the gap (42% at worst), and mostly too high, where guessing mid-gap is 31% off. That passed our mark. It gave no value for 2 more. The tests of the method as it's run here weren't blind: the calculation, and our rules for which values count, were refined after results on those cases had been seen, though nothing was fitted to them."}, "values": {"host_band_gap_eV": 3.36, "stable_charges": [3, 2, 1, 0, -1, -2, -3], "transition_levels": [{"charges": "+3/+2", "above_valence_band_eV": 0.1, "below_conduction_band_eV": 3.26}, {"charges": "+2/+1", "above_valence_band_eV": 0.52, "below_conduction_band_eV": 2.83}, {"charges": "+1/0", "above_valence_band_eV": 1.8, "below_conduction_band_eV": 1.56}, {"charges": "0/-1", "above_valence_band_eV": 1.89, "below_conduction_band_eV": 1.46}, {"charges": "-1/-2", "above_valence_band_eV": 2.43, "below_conduction_band_eV": 0.93}, {"charges": "-2/-3", "above_valence_band_eV": 2.89, "below_conduction_band_eV": 0.47}], "capture_of_a_carrier": {"charge_before": 0, "captures": "hole", "zero_phonon_line_eV": 1.8, "relaxation_energy_eV": 0.9, "mean_phonon_energy_meV": 24, "huang_rhys_factor": 37.8, "classical_barrier_to_nonradiative_capture_eV": 0.22, "emission_peak_if_radiative_eV": 0.9, "emission_width_at_300_K_eV": 0.53}}}}, "agreement": "The functionals r²SCAN+rVV10, HSE06 and DD-RSH-CAM agree that this defect can turn positive (a donor level) or negative (an acceptor level), but not on its charges: in r²SCAN+rVV10 and HSE06 it is stable at a charge of +2, +1, 0, −1, −2 and −3; in DD-RSH-CAM at +3, +2, +1, 0, −1, −2 and −3. A level counts here however deep it is, and needn't dope the crystal. Of the levels that can be compared, (−2/−3) differs most: r²SCAN+rVV10, HSE06 and DD-RSH-CAM put it 95%, 93% and 86% of the way up their gaps, and differ by 9% of the gap. These results aren't independent: the hybrids start from r²SCAN+rVV10's structures and spins, from each other's, or from their own with a further hole, and try no other charge, and r²SCAN+rVV10 takes HSE06's band edges.", "formation_energy_from_the_elements_in_mid_gap": {"about": "The guest comes from its element at 0 K, and any atom that it replaces returns to its own, so no compound limits their chemical potentials. The Fermi level is in the middle of HSE06's gap, and each method has its own lowest charge there. The elements have r²SCAN's structures and magnetic orders in each method, but for weak moments and moves worth under 0.05 eV, and any change that r²SCAN found in a larger supercell is added in each, unless the notes on HSE06 say otherwise. Unless it's noted otherwise, the r²SCAN and rev-vdW-DF2 values are VASP's, shifted by our DFT code's difference from it on single points in r²SCAN. The HSE06 value comes from the same code and supercells as its levels, with no dispersion forces. The rev-vdW-DF2 value comes from single points in VASP on r²SCAN's structures and spins, at each charge within 0.5 eV of the lowest in r²SCAN. HSE06's and rev-vdW-DF2's formation energies haven't been checked against measurements.", "r²SCAN+rVV10": {"program": "VASP, shifted towards our DFT code", "charge": 1, "energy_eV": 3.13}, "HSE06": {"program": "our DFT code", "charge": 1, "energy_eV": 3.31, "by_charge_with_fermi_level_at_valence_band_top_eV": {"+2": 1.71, "+1": 1.94, "0": 3.45, "−1": 4.97, "−2": 7.12, "−3": 9.67}}, "rev-vdW-DF2": {"program": "VASP, shifted towards our DFT code", "charge": 1, "energy_eV": 2.62}, "agreement": {"on_the_sign": "they agree", "spread_eV": 0.69, "spread_as_percent_of_the_mean_size": 23}}, "explaining_quantities": {"about": "These are for the first supercell, and the charges that came out stable, except those whose energy is only an estimate. Each functional relaxes from the last one's structure, and stops once it's predicted to gain under 8 meV more (16 in r²SCAN, after its first step), so distances may be a few hundredths of an Å off its own minimum, or still the last one's. One k-point can split bonds that should be equal, by as much as 6% for a soft centre in a narrow gap, and so a splitting of that size doesn't show a real distortion. A guest's move off its site may be false too. Orbitals are Kohn–Sham ones at the supercell's one k-point, which misses the band edges, and count from that functional's own valence-band top with no correction for the cell's charge, so they aren't transition levels. The nearest atoms needn't all be bonded.", "host_band_edges_on_r²SCAN+rVV10's_structure_with_the_mean_potentials_aligned": {"r²SCAN+rVV10": {"valence_band_top_eV": 0.0, "conduction_band_bottom_eV": 2.4}, "HSE06": {"valence_band_top_eV": -0.29, "conduction_band_bottom_eV": 2.46}}, "host_static_permittivity_in_r²SCAN_principal_values": [7.9, 7.9, 7.9], "r²SCAN+rVV10": {"moments_and_shares": "within VASP's atomic spheres", "nearest_atoms_of_the_replaced_atom_Å": {"Te": [2.83, 2.83, 2.83, 2.83]}, "by_charge": {"+2": {"no_atom_moved_in_this_functional": true, "nearest_atoms_Å": {"Te": [2.64, 2.65, 2.65, 2.66]}, "guest_off_its_site_Å": 0.02, "largest_move_of_a_host_atom_Å": 0.19, "the_cell's_moment_μB": 1, "moment_on_the_guest_μB": 0.08, "highest_filled_orbital": {"eV": 0.06, "percent_on_the_guest": 17}, "lowest_empty_orbital": {"eV": 0.45, "percent_on_the_guest": 19}}, "+1": {"no_atom_moved_in_this_functional": true, "nearest_atoms_Å": {"Te": [2.72, 2.73, 2.74, 2.74]}, "guest_off_its_site_Å": 0.01, "largest_move_of_a_host_atom_Å": 0.11, "the_cell's_moment_μB": 0, "highest_filled_orbital": {"eV": 0.32, "percent_on_the_guest": 16}, "lowest_empty_orbital": {"eV": 1.98, "percent_on_the_guest": 43}}, "0": {"no_atom_moved_in_this_functional": true, "nearest_atoms_Å": {"Te": [2.7, 2.73, 2.75, 3.19]}, "guest_off_its_site_Å": 0.57, "largest_move_of_a_host_atom_Å": 0.21, "the_cell's_moment_μB": 1, "moment_on_the_guest_μB": 0.29, "highest_filled_orbital": {"eV": 0.94, "percent_on_the_guest": 42}, "lowest_empty_orbital": {"eV": 2.08, "percent_on_the_guest": 54}}, "-1": {"nearest_atoms_Å": {"Mg": [2.48, 2.52, 2.52], "Te": [2.53]}, "guest_off_its_site_Å": 2.75, "largest_move_of_a_host_atom_Å": 4.34, "the_cell's_moment_μB": 0, "highest_filled_orbital": {"eV": 0.95, "percent_on_the_guest": 11}, "lowest_empty_orbital": {"eV": 1.98, "percent_on_the_guest": 4}}, "-2": {"nearest_atoms_Å": {"Mg": [2.47, 2.48, 2.5], "Te": [2.5]}, "guest_off_its_site_Å": 2.59, "largest_move_of_a_host_atom_Å": 4.54, "the_cell's_moment_μB": 1, "moment_on_the_guest_μB": 0.06, "highest_filled_orbital": {"eV": 1.07, "percent_on_the_guest": 21}, "lowest_empty_orbital": {"eV": 1.77, "percent_on_the_guest": 11}}, "-3": {"nearest_atoms_Å": {"Mg": [2.41, 2.5, 2.5], "Te": [2.59]}, "guest_off_its_site_Å": 2.43, "largest_move_of_a_host_atom_Å": 4.62, "the_cell's_moment_μB": 0, "highest_filled_orbital": {"eV": 1.43, "percent_on_the_guest": 19}, "lowest_empty_orbital": {"eV": 3.17, "percent_on_the_guest": 0}}}}, "HSE06": {"moments_and_shares": "Hirshfeld's and Voronoi's, in our DFT code", "nearest_atoms_of_the_replaced_atom_Å": {"Te": [2.83, 2.83, 2.83, 2.83]}, "by_charge": {"+2": {"nearest_atoms_Å": {"Te": [2.61, 2.62, 2.62, 2.63]}, "guest_off_its_site_Å": 0.01, "largest_move_of_a_host_atom_Å": 0.22, "the_cell's_moment_μB": 1, "moment_on_the_guest_μB": 0.08, "highest_filled_orbital": {"eV": 0.29, "percent_on_the_guest": 13}, "lowest_empty_orbital": {"eV": 0.98, "percent_on_the_guest": 13}}, "+1": {"nearest_atoms_Å": {"Te": [2.7, 2.71, 2.71, 2.72]}, "guest_off_its_site_Å": 0.01, "largest_move_of_a_host_atom_Å": 0.13, "the_cell's_moment_μB": 0, "highest_filled_orbital": {"eV": 0.49, "percent_on_the_guest": 12}, "lowest_empty_orbital": {"eV": 2.48, "percent_on_the_guest": 36}}, "0": {"nearest_atoms_Å": {"Te": [2.69, 2.71, 2.73, 3.22]}, "guest_off_its_site_Å": 0.58, "largest_move_of_a_host_atom_Å": 0.18, "the_cell's_moment_μB": 1, "moment_on_the_guest_μB": 0.57, "highest_filled_orbital": {"eV": 0.88, "percent_on_the_guest": 37}, "lowest_empty_orbital": {"eV": 2.43, "percent_on_the_guest": 50}}, "-1": {"nearest_atoms_Å": {"Mg": [2.48, 2.52, 2.52], "Te": [2.51]}, "guest_off_its_site_Å": 2.76, "largest_move_of_a_host_atom_Å": 4.34, "the_cell's_moment_μB": 0, "highest_filled_orbital": {"eV": 0.9, "percent_on_the_guest": 12}, "lowest_empty_orbital": {"eV": 2.51, "percent_on_the_guest": 6}}, "-2": {"nearest_atoms_Å": {"Mg": [2.47, 2.48, 2.5], "Te": [2.49]}, "guest_off_its_site_Å": 2.59, "largest_move_of_a_host_atom_Å": 4.55, "the_cell's_moment_μB": 1, "moment_on_the_guest_μB": 0.12, "highest_filled_orbital": {"eV": 1.04, "percent_on_the_guest": 20}, "lowest_empty_orbital": {"eV": 2.2, "percent_on_the_guest": 11}}, "-3": {"no_atom_moved_in_this_functional": true, "nearest_atoms_Å": {"Mg": [2.41, 2.5, 2.5], "Te": [2.59]}, "guest_off_its_site_Å": 2.43, "largest_move_of_a_host_atom_Å": 4.62, "the_cell's_moment_μB": 0, "highest_filled_orbital": {"eV": 1.39, "percent_on_the_guest": 18}, "lowest_empty_orbital": {"eV": 3.62, "percent_on_the_guest": 1}}}}, "DD-RSH-CAM": {"moments_and_shares": "Hirshfeld's and Voronoi's, in our DFT code", "nearest_atoms_of_the_replaced_atom_Å": {"Te": [2.84, 2.84, 2.84, 2.84]}, "by_charge": {"+3": {"nearest_atoms_Å": {"Te": [2.5, 2.5, 2.5, 2.5]}, "guest_off_its_site_Å": 0.02, "largest_move_of_a_host_atom_Å": 0.35, "the_cell's_moment_μB": 0, "highest_filled_orbital": {"eV": -0.42, "percent_on_the_guest": 0}, "lowest_empty_orbital": {"eV": 1.46, "percent_on_the_guest": 14}}, "+2": {"nearest_atoms_Å": {"Te": [2.6, 2.6, 2.61, 2.62]}, "guest_off_its_site_Å": 0.01, "largest_move_of_a_host_atom_Å": 0.24, "the_cell's_moment_μB": 1, "moment_on_the_guest_μB": 0.08, "highest_filled_orbital": {"eV": 0.36, "percent_on_the_guest": 13}, "lowest_empty_orbital": {"eV": 1.52, "percent_on_the_guest": 14}}, "+1": {"nearest_atoms_Å": {"Te": [2.69, 2.7, 2.7, 2.7]}, "guest_off_its_site_Å": 0.01, "largest_move_of_a_host_atom_Å": 0.15, "the_cell's_moment_μB": 0, "highest_filled_orbital": {"eV": 0.56, "percent_on_the_guest": 12}, "lowest_empty_orbital": {"eV": 3.06, "percent_on_the_guest": 36}}, "0": {"nearest_atoms_Å": {"Te": [2.68, 2.7, 2.72, 3.23]}, "guest_off_its_site_Å": 0.58, "largest_move_of_a_host_atom_Å": 0.19, "the_cell's_moment_μB": 1, "moment_on_the_guest_μB": 0.58, "highest_filled_orbital": {"eV": 0.87, "percent_on_the_guest": 34}, "lowest_empty_orbital": {"eV": 3.02, "percent_on_the_guest": 50}}, "-1": {"nearest_atoms_Å": {"Mg": [2.48, 2.52, 2.52], "Te": [2.5]}, "guest_off_its_site_Å": 2.77, "largest_move_of_a_host_atom_Å": 4.33, "the_cell's_moment_μB": 0, "highest_filled_orbital": {"eV": 0.93, "percent_on_the_guest": 12}, "lowest_empty_orbital": {"eV": 3.07, "percent_on_the_guest": 6}}, "-2": {"nearest_atoms_Å": {"Mg": [2.47, 2.48, 2.5], "Te": [2.48]}, "guest_off_its_site_Å": 2.59, "largest_move_of_a_host_atom_Å": 4.54, "the_cell's_moment_μB": 1, "moment_on_the_guest_μB": 0.12, "highest_filled_orbital": {"eV": 1.08, "percent_on_the_guest": 20}, "lowest_empty_orbital": {"eV": 2.76, "percent_on_the_guest": 11}}, "-3": {"nearest_atoms_Å": {"Mg": [2.41, 2.49, 2.5], "Te": [2.57]}, "guest_off_its_site_Å": 2.42, "largest_move_of_a_host_atom_Å": 4.63, "the_cell's_moment_μB": 0, "highest_filled_orbital": {"eV": 1.46, "percent_on_the_guest": 18}, "lowest_empty_orbital": {"eV": 4.25, "percent_on_the_guest": 0}}}}}, "structure": {"host": {"relaxed_in": "r²SCAN+rVV10", "relaxed_by": "our DFT code", "cell": {"a": 6.458}, "sites": [["Mg", "3c", 0, 0.5, 0.5], ["Cd", "1a", 0, 0, 0], ["Te", "4e", 0.2529, 0.2529, 0.2529]], "starting_structure": "an ordered model of a disordered alloy, made by putting other elements into a structure from the Materials Project or the Crystallography Open Database and relaxing it with the learned potential PET-OMat"}, "defect_in_r²SCAN+rVV10": {"supercell_vectors_Å": [[6.458, -6.458, 6.458], [6.458, -6.458, -6.458], [6.458, 12.917, 0.0]], "the_16_nearest_atoms_from_the_guest_by_charge_Å": {"+2": [["Te", -1.53, -1.53, 1.52], ["Te", 1.54, 1.52, 1.52], ["Te", -1.53, 1.53, -1.52], ["Te", 1.54, -1.54, -1.52], ["Mg", 0.1, 3.23, -3.23], ["Mg", -3.23, -0.1, -3.23], ["Mg", 0.08, -3.26, 3.21], ["Mg", 3.24, 0.09, -3.23], ["Mg", -0.09, -3.24, -3.23], ["Mg", -0.07, 3.26, 3.22], ["Mg", -3.26, 0.08, 3.22], ["Mg", 3.27, -0.09, 3.22], ["Mg", 3.26, 3.24, -0.09], ["Mg", -3.25, -3.24, -0.09], ["Mg", -3.25, 3.26, 0.08], ["Mg", 3.26, -3.27, 0.07]], "+1": [["Te", -1.56, -1.58, 1.57], ["Te", 1.57, -1.59, -1.57], ["Te", 1.58, 1.57, 1.59], ["Te", -1.58, 1.58, -1.59], ["Mg", 3.23, 0.04, -3.22], ["Mg", -3.23, 0.04, 3.22], ["Mg", 0.06, 3.23, -3.22], ["Mg", -3.23, -0.05, -3.23], ["Mg", -3.22, 3.24, 0.04], ["Mg", -0.05, -3.24, -3.22], ["Mg", -0.03, 3.24, 3.23], ["Mg", 0.06, -3.25, 3.22], ["Mg", 3.24, 3.23, -0.03], ["Mg", 3.25, -0.05, 3.23], ["Mg", 3.24, -3.24, 0.04], ["Mg", -3.24, -3.24, -0.04]], "0": [["Te", -1.95, -1.33, 1.33], ["Te", 1.29, 1.99, 1.35], ["Te", 1.3, -1.35, -2.0], ["Te", -1.83, 1.84, -1.85], ["Mg", 2.91, 0.32, 2.91], ["Mg", 2.9, -2.92, -0.32], ["Mg", -0.28, -2.93, 2.91], ["Mg", 2.87, 3.56, -0.36], ["Mg", -3.54, -2.9, -0.37], ["Mg", 2.86, 0.36, -3.59], ["Mg", -3.57, 0.36, 2.89], ["Mg", -0.4, 3.6, 2.9], ["Mg", -0.37, -2.93, -3.6], ["Te", 4.48, -1.31, 1.3], ["Te", 1.33, -1.33, 4.5], ["Te", 1.32, -4.53, 1.3]], "-1": [["Mg", -1.31, 1.64, 1.32], ["Mg", -1.22, -1.37, -1.73], ["Mg", 1.71, -1.39, 1.22], ["Te", 1.12, 1.99, -1.07], ["Te", -2.92, -3.09, -0.23], ["Te", -3.05, 0.14, 3.01], ["Te", 0.26, -3.13, 2.94], ["Te", 0.21, 3.27, 3.02], ["Te", 3.34, 0.12, 2.96], ["Te", -3.04, 3.27, -0.19], ["Te", -2.98, 0.07, -3.41], ["Te", 3.37, -3.1, -0.24], ["Te", 0.2, -3.08, -3.43], ["Te", 3.41, 0.19, -3.48], ["Te", 0.02, 3.35, -3.61], ["Te", 3.67, 3.36, 0.05]], "-2": [["Mg", -0.94, -0.97, -2.06], ["Mg", 2.08, -0.93, 0.96], ["Mg", -0.86, 2.16, 0.92], ["Te", 1.27, 1.86, -1.09], ["Te", -2.67, -2.66, -0.58], ["Te", 0.65, -2.66, 2.73], ["Te", -2.68, 0.76, 2.71], ["Mg", -4.15, -0.95, 1.08], ["Mg", -1.02, -4.17, 1.09], ["Cd", -1.0, -0.91, 4.24], ["Te", -2.52, 0.65, -3.76], ["Te", 0.64, -2.51, -3.8], ["Te", 3.77, 0.67, 2.57], ["Te", 3.84, -2.51, -0.54], ["Te", -2.6, 3.84, -0.55], ["Te", 0.64, 3.84, 2.65]], "-3": [["Mg", -0.73, -0.76, -2.16], ["Mg", -0.49, 2.28, 0.89], ["Mg", 2.29, -0.5, 0.87], ["Te", 1.74, 1.75, -0.8], ["Te", -2.46, -2.52, -0.66], ["Te", -2.39, 1.0, 2.74], ["Te", 1.01, -2.42, 2.73], ["Mg", -3.77, -0.72, 1.03], ["Mg", -0.71, -3.86, 1.06], ["Cd", -0.67, -0.7, 4.21], ["Te", -2.26, 0.89, -3.85], ["Te", 0.93, -2.29, -3.84], ["Te", -2.26, 4.03, -0.53], ["Te", 4.08, -2.23, -0.52], ["Te", 4.09, 0.87, 2.64], ["Te", 0.91, 4.08, 2.65]]}}}, "notes": {"on all the methods": ["Charges from +3 to −3 were calculated, in a supercell of 48 atoms whose images lie 11.2 Å apart. There, at one mean-value k-point, away from Γ, VASP relaxed 88 defect structures with PBEsol, and then, with r²SCAN+rVV10, the best at each charge that the defect held. A relaxation stops, often at its first step in the second functional, once it is predicted to gain under 4 meV more in the first or 8 meV in the second (16 after its first step), and that gain is counted. One that runs out of steps may have up to 50 meV left. The size correction (after Kumagai and Oba) uses a static permittivity of 7.9. Of the structures in PBEsol, 44 began from random distortions, at charges of +3, +2, +1, 0, −1, −2 and −3. Where PBEsol left other forms near the best there, the lowest few were relaxed in r²SCAN+rVV10 too. Last, nine in PBEsol began from the best structure of a nearby charge, which led to a lower state at a charge of −1 and −3. That stage, with its finds carried to nearby charges, lowered the first supercell's own state by 0.52 eV at −1, 0.98 eV at −2 and 1.37 eV at −3.", "Only the nearest neighbours are listed, so longer bonds may be left out.", "Every value leaves out spin–orbit coupling, which in r²SCAN+rVV10 narrows the host's gap by 0.26 eV (11%).", "The host was relaxed with its symmetry kept. On a coarser k-mesh that both codes took, VASP's gap with the supercell's PAW files differs from our DFT code's in HSE06 by −0.081 eV (−3.0%), and in DD-RSH-CAM by −0.085 eV (−2.5%). The conduction-band bottom is set by our DFT code's gap, so depths below it from VASP's cells would change by as much against VASP's own.", "DD-RSH-CAM's share of exact exchange comes from the electronic permittivity in r²SCAN, and wasn't made self-consistent. Fitted to the screening in the random-phase approximation on r²SCAN's bands, its inverse range is 1.11 Å⁻¹.", "The search can still miss a lower structure. In 91 settled defects of a random sample, twelve further random starting structures at each charge that they held lowered the least energy at some Fermi level by over 0.1 eV in 11, in r²SCAN's first supercell. The median of those falls was 0.4 eV (17% of the gap), and the largest 1.9 eV. Counting unstable charges too, 27 of 424 states fell by over 0.1 eV. This record's values include no such further random structures.", "To scale any error here, 0.1 eV is 3.6% of this crystal's gap in HSE06. The tests and other runs of ours that the methods' notes cite mostly used earlier builds of the programs."], "on r²SCAN+rVV10": ["Aligned by the mean electrostatic potential, HSE06's valence-band top lies 0.29 eV below r²SCAN+rVV10's, and its conduction-band bottom 0.06 eV above r²SCAN+rVV10's, whose gap is 2.40 eV with the supercell's settings. Unless it is said below, a deep level stays put while those edges move, so its depth changes by that edge's shift.", "With r²SCAN+rVV10, VASP also relaxed the states that are stable or nearly so in a larger supercell, of 96 atoms whose images lie 15.8 Å apart, and corrected them likewise. That changed their energies by 0.00 eV at +2, −0.01 eV at +1, −0.03 eV at 0, +0.03 eV at −1, +0.16 eV at −2 and +0.28 eV at −3. The results include those changes, while the structures and the relaxation that follows a capture are the first cell's. Any other charge takes the change of the nearest one that was repeated. Counting from the valence-band top, the first cell alone gave (+2/+1) at 0.21 eV; (+1/−1) at 1.51 eV; (−1/−2) at 2.00 eV; (−2/−3) at 2.50 eV. A still larger cell might move (−1/−2) and (−2/−3) by up to as much again, either way.", "At a charge of +2, with one unpaired electron and 85% of the atoms' spin on four Te and one P, it has 4 Te at 2.65 Å, where Cd had 4 Te at 2.83 Å. At a charge of +1, it has 4 Te at 2.73 Å, where Cd had 4 Te at 2.83 Å. At a charge of 0, with one unpaired electron and 63% of the atoms' spin on one P, it has 4 Te at 2.70 to 3.19 Å, where Cd had 4 Te at 2.83 Å, and lies 0.6 Å off the site. At a charge of −1, it has 3 Mg at 2.48 to 2.52 Å and 1 Te at 2.53 Å, where Cd had 4 Te at 2.83 Å (of which 3 Te are now 4.26 to 4.62 Å away), and lies 2.8 Å off the site, and one Mg atom has moved 4.3 Å towards the defect's site, and two Te have formed a bond of 3.08 Å. At a charge of −2, with one unpaired electron and 57% of the atoms' spin on one Te, it has 3 Mg at 2.47 to 2.50 Å and 1 Te at 2.50 Å, where Cd had 4 Te at 2.83 Å (of which 3 Te are now 3.81 to 4.60 Å away), and lies 2.6 Å off the site, and one Mg atom has moved 4.5 Å towards the defect's site.", "These energies put the crystal 1 meV per atom above its competing phases of other formulas, which is within the functional's error, so it is taken as level with them, which narrows the chemical potentials' range or fixes them.", "At a charge of 0 the defect can capture a hole from the valence-band top, which frees 1.52 eV. The atoms then move, by 5.0 amu^½ Å in mass-weighted distance, and give 0.75 eV to phonons, so the emission peaks at 0.77 eV. Of that relaxation, 0.08 eV is the correction for the cell's size, mostly for the ions' polarisation beyond it. The motion and its forces are only those within the cell. By the forces that set off that motion, the phonons' mean energy is 23 meV, and so the Huang–Rhys factor is 33. That makes the band 0.31 eV wide at half its height in the cold, and 0.48 eV at 300 K. The two states' parabolas cross 0.20 eV up, which is the classical barrier to capture without light. Any error in HSE06's gap passes into these energies. Stiff modes rule the phonons' mean energy, so the Huang–Rhys factor is a lower bound. In our tests of an earlier version of this method in GaN, emission peaks were 0.15 to 0.9 eV too low, or 4 to 26% of its gap.", "That near the valence-band top, and at so high a charge, (+2/+1) may not lie in the gap at all, given the error of the correction for the cell's size. That near the conduction-band bottom, and at so high a charge, (−2/−3) may not lie in the gap at all, given the error of the correction for the cell's size.", "At a charge of +3, where it isn't stable, the last carriers may be the band's own, which only so small a cell holds near the defect. The size correction reaches 1.9 eV in the first supercell, so the energy at a charge of +3 is less sure. The level (+2/+1) lies inside r²SCAN's own valence band, and would leave the gap if it moved with that edge to HSE06's. The charge 0 is stable by only 0.02 eV, which is within this method's error, so it may not be stable at all. Its structure at a charge of −3 isn't described here, and may differ by bonds that are broken or made. HSE06 often makes so wide a gap too narrow, by a few tenths of an eV or, in the widest, by over 2 eV, so levels may lie further from one edge or both than is given, and one just inside the true gap may be missed. The edges' error also passes into the formation energies of charged states, and of those with a shallow or localised carrier.", "The chemical potentials rest on energies at 0 K in r²SCAN+rVV10, by our DFT code, of the elements, the host and any competing phases, each relaxed within its symmetry and searched for lower magnetic states in small cells. Those phases were picked from lists of known and predicted crystals by earlier calculations and learned potentials' estimates, so one may have been missed. Unmeasured cells that seem to be only the host with a little of the guest weren't counted.", "At a charge of −1 and −2 it has moved so far that it is really an interstitial beside a vacancy."], "on HSE06": ["Our DFT code then relaxed the perfect cell and eight of the defect's structures in HSE06, on the same lattice but without dispersion forces. The perfect cell's atoms hardly moved. The valence-band top and the gap of 2.75 eV are HSE06's by our DFT code for the crystal's own cell, whose atoms were relaxed likewise, but on a k-mesh and with its symmetry kept. That hardly changed the gap.", "At each structure's end our DFT code searched for a lower electronic state, with the net spin free. The atoms were held in that search, so it can miss a state that is lower only once they have moved. For the states that count it found none more than 0.03 eV lower.", "At a charge of −1 the defect was also relaxed from this hybrid's state at a charge of −2, with a further hole put on another Te nearby, which gave no clearly lower state with that hole trapped.", "With r²SCAN+rVV10, VASP also relaxed the states that are stable or nearly so in a larger supercell, of 96 atoms whose images lie 15.8 Å apart, and corrected them likewise. That changed their energies by 0.00 eV at +2, −0.01 eV at +1, −0.03 eV at 0, +0.03 eV at −1, +0.16 eV at −2 and +0.28 eV at −3. HSE06 wasn't run in that cell, and its energies at those charges are given the same changes. A still larger cell might move a level by up to as much again, either way. Any other charge takes the change of the nearest one that was repeated.", "As the Fermi level rises through the gap, the defect's charge goes from +2 to +1, then 0, then −1, then −2, then −3. (+2/+1) lies 0.22 eV above the valence-band top and 2.53 eV below the conduction-band bottom. (+1/0) lies 1.51 eV above the valence-band top and 1.24 eV below the conduction-band bottom. (0/−1) lies 1.52 eV above the valence-band top and 1.24 eV below the conduction-band bottom. (−1/−2) lies 2.15 eV above the valence-band top and 0.61 eV below the conduction-band bottom. (−2/−3) lies 2.55 eV above the valence-band top and 0.20 eV below the conduction-band bottom.", "Counting from the valence-band top, the study from r²SCAN+rVV10's energies, in the same gap, has (+2/+1) at 0.19 eV; (+1/0) at 1.52 eV; (0/−1) at 1.56 eV; (−1/−2) at 2.12 eV; (−2/−3) at 2.62 eV.", "At a charge of +2, with one unpaired electron and 79% of the atoms' spin on four Te and one P, it has 4 Te at 2.62 Å, where Cd had 4 Te at 2.83 Å. At a charge of +1, it has 4 Te at 2.71 Å, where Cd had 4 Te at 2.83 Å. At a charge of 0, with one unpaired electron and 57% of the atoms' spin on one P, it has 4 Te at 2.69 to 3.22 Å, where Cd had 4 Te at 2.83 Å, and lies 0.6 Å off the site. At a charge of −1, it has 3 Mg at 2.48 to 2.52 Å and 1 Te at 2.51 Å, where Cd had 4 Te at 2.83 Å (of which 3 Te are now 4.29 to 4.62 Å away), and lies 2.8 Å off the site, and one Mg atom has moved 4.3 Å towards the defect's site, and two Te have formed a bond of 3.03 Å. At a charge of −2, with one unpaired electron and 52% of the atoms' spin on one Te, it has 3 Mg at 2.48 Å and 1 Te at 2.49 Å, where Cd had 4 Te at 2.83 Å (of which 3 Te are now 3.83 to 4.60 Å away), and lies 2.6 Å off the site, and one Mg atom has moved 4.5 Å towards the defect's site.", "The defect's own relaxation in HSE06 gained 0.03 eV at +3, 0.01 eV at +2, 0.00 eV at +1, 0.01 eV at 0, 0.01 eV at −1, 0.01 eV at −2 and 0.00 eV at −3.", "At a charge of 0 the defect can capture a hole from the valence-band top, which frees 1.51 eV. The atoms then move, by 4.9 amu^½ Å in mass-weighted distance, and give 0.85 eV to phonons, so the emission peaks at 0.66 eV. Of that relaxation, 0.08 eV is the correction for the cell's size, mostly for the ions' polarisation beyond it. The motion and its forces are only those within the cell. By the forces that set off that motion, the phonons' mean energy is 23 meV, and so the Huang–Rhys factor is 37. That makes the band 0.33 eV wide at half its height in the cold, and 0.51 eV at 300 K. The two states' parabolas cross 0.13 eV up, which is the classical barrier to capture without light. Any error in HSE06's gap passes into these energies. Stiff modes rule the phonons' mean energy, so the Huang–Rhys factor is a lower bound. This hybrid's light, as it's calculated here, wasn't checked against measurement.", "That near the valence-band top, and at so high a charge, (+2/+1) may not lie in the gap at all, given the error of the correction for the cell's size. That near the conduction-band bottom, and at so high a charge, (−2/−3) may not lie in the gap at all, given the error of the correction for the cell's size.", "The charge 0 is stable by only 0.01 eV, which is within this method's error, so it may not be stable at all. HSE06 often makes so wide a gap too narrow, by a few tenths of an eV or, in the widest, by over 2 eV, so levels may lie further from one edge or both than is given, and one just inside the true gap may be missed.", "The search can miss holes that are trapped on separate anions, and the hybrid was given a further start for them only where its notes say so, on one choice of atoms. So a state with several holes may lie lower than any here, by some tenths of an eV or more, which would move or add levels on the valence band's side.", "At a charge of −1 and −2 it has moved so far that it is really an interstitial beside a vacancy."], "on DD-RSH-CAM": ["Our DFT code then relaxed the perfect cell and eight of the defect's structures in DD-RSH-CAM, on the same lattice but without dispersion forces. The perfect cell's atoms moved by up to 0.01 Å, which gained 0.00 eV, and the defect's structures were given the same moves beforehand. The valence-band top and the gap of 3.36 eV are DD-RSH-CAM's by our DFT code for the crystal's own cell, whose atoms were relaxed likewise, but on a k-mesh and with its symmetry kept. That narrowed the gap by 0.01 eV. DD-RSH-CAM's share of exact exchange falls from 100% at short range to 18% at long range, which is the inverse of the crystal's electronic permittivity, and is half way between at 0.4 Å.", "At each structure's end our DFT code searched for a lower electronic state, with the net spin free. The atoms were held in that search, so it can miss a state that is lower only once they have moved. For the states that count it found none more than 0.03 eV lower.", "At a charge of −1 the defect was also relaxed from this hybrid's state at a charge of −2, with a further hole put on another Te nearby, which gave no clearly lower state with that hole trapped.", "With r²SCAN+rVV10, VASP also relaxed the states that are stable or nearly so in a larger supercell, of 96 atoms whose images lie 15.8 Å apart, and corrected them likewise. That changed their energies by 0.00 eV at +2, −0.01 eV at +1, −0.03 eV at 0, +0.03 eV at −1, +0.16 eV at −2 and +0.28 eV at −3. DD-RSH-CAM wasn't run in that cell, and its energies at those charges are given the same changes. A still larger cell might move a level by up to as much again, either way. Any other charge takes the change of the nearest one that was repeated.", "As the Fermi level rises through the gap, the defect's charge goes from +3 to +2, then +1, then 0, then −1, then −2, then −3. (+3/+2) lies 0.10 eV above the valence-band top and 3.26 eV below the conduction-band bottom. (+2/+1) lies 0.52 eV above the valence-band top and 2.83 eV below the conduction-band bottom. (+1/0) lies 1.80 eV above the valence-band top and 1.56 eV below the conduction-band bottom. (0/−1) lies 1.89 eV above the valence-band top and 1.46 eV below the conduction-band bottom. (−1/−2) lies 2.43 eV above the valence-band top and 0.93 eV below the conduction-band bottom. (−2/−3) lies 2.89 eV above the valence-band top and 0.47 eV below the conduction-band bottom.", "Counting from the valence-band top, the study from r²SCAN+rVV10's energies, in HSE06's gap of 2.8 eV, has (+2/+1) at 0.19 eV; (+1/0) at 1.52 eV; (0/−1) at 1.56 eV; (−1/−2) at 2.12 eV; (−2/−3) at 2.62 eV. That puts (+2/+1) 2.56 eV, (+1/0) 1.23 eV, (0/−1) 1.19 eV, (−1/−2) 0.63 eV and (−2/−3) 0.14 eV below HSE06's conduction-band bottom.", "At a charge of +3, it has 4 Te at 2.50 Å, where Cd had 4 Te at 2.84 Å. At a charge of +2, with one unpaired electron and 80% of the atoms' spin on four Te and one P, it has 4 Te at 2.61 Å, where Cd had 4 Te at 2.84 Å. At a charge of +1, it has 4 Te at 2.70 Å, where Cd had 4 Te at 2.84 Å. At a charge of 0, with one unpaired electron and 59% of the atoms' spin on one P, it has 4 Te at 2.68 to 3.23 Å, where Cd had 4 Te at 2.84 Å, and lies 0.6 Å off the site. At a charge of −1, it has 3 Mg at 2.48 to 2.52 Å and 1 Te at 2.50 Å, where Cd had 4 Te at 2.84 Å (of which 3 Te are now 4.29 to 4.62 Å away), and lies 2.8 Å off the site, and one Mg atom has moved 4.3 Å towards the defect's site, and two Te have formed a bond of 3.03 Å.", "The defect's own relaxation in DD-RSH-CAM gained 0.06 eV at +3, 0.03 eV at +2, 0.01 eV at +1, 0.01 eV at 0, 0.01 eV at −1, 0.01 eV at −2 and 0.01 eV at −3.", "At a charge of 0 the defect can capture a hole from the valence-band top, which frees 1.80 eV. The atoms then move, by 4.9 amu^½ Å in mass-weighted distance, and give 0.90 eV to phonons, so the emission peaks at 0.90 eV. Of that relaxation, 0.08 eV is the correction for the cell's size, mostly for the ions' polarisation beyond it. The motion and its forces are only those within the cell. By the forces that set off that motion, the phonons' mean energy is 24 meV, and so the Huang–Rhys factor is 38. That makes the band 0.34 eV wide at half its height in the cold, and 0.53 eV at 300 K. The two states' parabolas cross 0.22 eV up, which is the classical barrier to capture without light. Any error in DD-RSH-CAM's gap passes into these energies. Stiff modes rule the phonons' mean energy, so the Huang–Rhys factor is a lower bound. This hybrid's light, as it's calculated here, wasn't checked against measurement.", "That near the valence-band top, and at so high a charge, (+3/+2) may not lie in the gap at all, given the error of the correction for the cell's size.", "The charge 0 is stable by only 0.04 eV, which is within this method's error, so it may not be stable at all.", "The search can miss holes that are trapped on separate anions, and the hybrid was given a further start for them only where its notes say so, on one choice of atoms. So a state with several holes may lie lower than any here, by some tenths of an eV or more, which would move or add levels on the valence band's side.", "At a charge of −1 it has moved so far that it is really an interstitial beside a vacancy."]}, "run_times": ["HSE06 single point, with a search for lower states, in our DFT code, 2 runs (48 atoms): 138 to 160 s each on 8 vCPUs (AMD EPYC, Intel Xeon).", "HSE06 relaxation, with a search for lower states, in our DFT code, 9 runs (48 atoms): 78 to 3,780 s each on 8 vCPUs (AMD EPYC, Intel Xeon).", "HSE06 band edges of the host in our DFT code (8 atoms): 6 s on 16 vCPUs (AMD EPYC).", "HSE06 relaxation of the host's own cell in our DFT code (8 atoms): 12 s on 8 vCPUs (Intel Xeon).", "HSE06 band edges of the host in our DFT code (8 atoms): 13 s on 8 vCPUs (Intel Xeon).", "DD-RSH-CAM single point, with a search for lower states, in our DFT code, 2 runs (48 atoms): 216 to 263 s each on 8 vCPUs (AMD EPYC, Intel Xeon).", "DD-RSH-CAM relaxation, with a search for lower states, in our DFT code, 9 runs (48 atoms): 153 to 3,385 s each on 8 vCPUs (AMD EPYC, Intel Xeon).", "DD-RSH-CAM band edges of the host in our DFT code (8 atoms): 9 s on 16 vCPUs (AMD EPYC).", "DD-RSH-CAM relaxation of the host's own cell in our DFT code (8 atoms): 51 s on 8 vCPUs (Intel Xeon).", "DD-RSH-CAM band edges of the host in our DFT code (8 atoms): 52 s on 8 vCPUs (Intel Xeon).", "HSE06 single point of a reference in our DFT code, 2 runs (2 to 4 atoms): 9 to 17 s each on 8 vCPUs (AMD EPYC).", "r²SCAN+rVV10 single point, with a search for lower states, in our DFT code, 7 runs (48 atoms): 53 to 277 s each on 8 vCPUs (AMD EPYC, Intel Xeon).", "r²SCAN+rVV10 single point of a reference in our DFT code, 2 runs (2 to 4 atoms): 4 to 6 s each on 8 vCPUs (AMD EPYC, Intel Xeon).", "G₀W₀ of the host in our DFT code (8 atoms): 9 s on 16 vCPUs (AMD EPYC).", "G₀W₀ of a doped supercell in our DFT code, 3 runs (48 atoms): 74 to 213 s each on 16 vCPUs (AMD EPYC, Intel Xeon)."]}